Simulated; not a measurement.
{"formula": "Sr2Ca2SbAsO", "space_group": "I4mm", "property": "electric field gradients and quadrupole couplings", "method": {"name": "r²SCAN+rVV10", "program": "dft", "known_error": "In our tests on 74 crystals, 83 quadrupole couplings of various elements lay typically 10% from the measured ones, and within 25% four times in five, though small ones can be far off."}, "notes": ["The gradients are for atoms at rest. Vzz is the tensor's principal value of largest size. A coupling is the size of eQVzz/h, for the isotope's tabulated quadrupole moment Q (Stone, IAEA, INDC(NDS)-0833, 2021). A site's number counts its element's sites in the structure's order.", "Spin–orbit coupling is left out, which can move the gradients at and beside Sb. In our tests it moved some heavy elements' by next to nothing, and Bi's in Bi₂Se₃ by over half.", "The remaining notes are on the crystal's structure and ground state.", "The gap in r²SCAN+rVV10 is typically 20 to 30% too narrow, by our tests.", "With spin–orbit coupling a gap in r²SCAN+rVV10 is usually too narrow, so it needn't be nearer the real one than the gap without."], "values": {"sites": {"Sr1": {"Vzz_1e21_V_per_m2": -4.35, "asymmetry": 0.0, "isotope": "87Sr", "quadrupole_coupling_size_MHz": 32.1, "highest_NQR_line_MHz": 5.35}, "Sr2": {"Vzz_1e21_V_per_m2": 1.51, "asymmetry": 0.0, "isotope": "87Sr", "quadrupole_coupling_size_MHz": 11.1, "highest_NQR_line_MHz": 1.85}, "Ca": {"Vzz_1e21_V_per_m2": -4.98, "asymmetry": 0.04, "isotope": "43Ca", "quadrupole_coupling_size_MHz": 4.91, "highest_NQR_line_MHz": 1.05}, "Sb": {"Vzz_1e21_V_per_m2": 0.66, "asymmetry": 0.0, "isotope": "121Sb", "quadrupole_coupling_size_MHz": 8.62, "highest_NQR_line_MHz": 2.59}, "As": {"Vzz_1e21_V_per_m2": -1.1, "asymmetry": 0.0, "Vzz_axis": "along c (towards a neighbouring Sr)", "isotope": "75As", "quadrupole_coupling_size_MHz": 8.3, "highest_NQR_line_MHz": 4.15}, "O": {"Vzz_1e21_V_per_m2": 1.96, "asymmetry": 0.0, "isotope": "17O", "quadrupole_coupling_size_MHz": 1.21, "highest_NQR_line_MHz": 0.364}}}, "structure": {"cell": {"a": 4.679, "c": 16.557}, "sites": [["Sr", "2a", 0, 0, 0], ["Sr", "2a", 0, 0, 0.3387], ["Ca", "4b", 0, 0.5, 0.1601], ["Sb", "2a", 0, 0, 0.7981], ["As", "2a", 0, 0, 0.5336], ["O", "2a", 0, 0, 0.1564]], "relaxed_in": "r²SCAN+rVV10", "starting_structure": "a calculated one from the Open Quantum Materials Database"}, "ground_state": {"method": "r²SCAN+rVV10", "program": "dft", "energy_above_hull_meV_per_atom": 8, "magnetic_order": "none"}, "notes_on_the_results": {"notes": ["By Löwdin's projections, As's p orbital along the axis of Vzz holds 1.41 electrons, and the two across it 1.39 each on average. These counts move charge from anions to cations, so they compare only between sites with like neighbours, and to about 0.03 electron. In our tests an imbalance of under 0.2 electron followed the gradient poorly."]}, "run_times": {"this_property": ["r²SCAN+rVV10 single point with electric field gradients (7 atoms, 243 k-points): 20 s on 4 vCPUs (AMD EPYC).", "r²SCAN+rVV10 single point (7 atoms, 243 k-points): 23 s on 4 vCPUs (AMD EPYC).", "Together these used 2.9 vCPU-minutes."]}}